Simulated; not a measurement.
{"formula": "Li4MnI6F", "space_group": "F-43m", "property": "magnetocrystalline anisotropy and orbital moments", "method": {"name": "r²SCAN with spin–orbit coupling, by second variation with a local stand-in for r²SCAN's exchange–correlation kernel in the spins' response", "program": "dft", "known_error": "On 20 ferromagnetic metals in our tests, given their measured structures and orders, it had the measured easy direction for 15 and the anisotropy constant within a factor of two for 10, but another order can reverse its sign."}, "notes": ["The finest k-mesh has 125 points, with 207 empty bands and a smearing of 0.1 eV.", "By its cubic symmetry the crystal has no anisotropy of second order.", "The remaining notes are on the crystal's structure and ground state.", "r²SCAN+U+rVV10 can choose the wrong magnetic order, or give one to a crystal that really has none."], "caution": "The crystal's structure or ground state is in some doubt; see the notes after the results.", "values": {"anisotropy_constant_MJ_per_m3": null}, "structure": {"cell": {"a": 11.527}, "sites": [["Li", "16e", 0.3454, 0.3454, 0.3454], ["Mn", "4a", 0, 0, 0], ["I", "24f", 0.2443, 0, 0], ["F", "4c", 0.25, 0.25, 0.25]], "relaxed_in": "r²SCAN+U+rVV10 (U = 1.7 eV on Mn)", "starting_structure": "a calculated one, made by putting other elements into a structure from the Materials Project or the Crystallography Open Database and relaxing it with the learned potential PET-OMat"}, "ground_state": {"method": "r²SCAN+U+rVV10", "program": "dft", "energy_above_hull_meV_per_atom": 132, "magnetic_order": "ferromagnetic"}, "notes_on_the_results": {"notes": ["None of the figures below is given as a value, since it is an oxide or a halide that comes out as a metal, which is often false and then spoils the anisotropy.", "Spin–orbit coupling is added to the collinear state by second variation. In r²SCAN the spin moments within atomic spheres are Mn 4.18, I −0.04 μB. This calculation leaves out the U, so its moments and gap differ from the ground state's. The net spin moment gives μ₀M = 0.12 T.", "Orbital moments within atomic spheres, in second variation, with the spins along a, and positive where parallel to the atom's spin: Mn 0.048; I 0.018 μB.", "The remaining notes are on the crystal's structure and ground state.", "The Mn ions lie on a symmetry axis and, by a rough count from the net moment, may have their d level partly filled. Uniform strains that split it led to no clearly lower state, but no run started from a Jahn–Teller distortion that alternates from ion to ion. So r²SCAN+U+rVV10 could have missed a gap that needs such a distortion, or an order of the orbitals or charges.", "The ground state's Fermi level lies about 0.2 eV below a gap of about 2.8 eV, with 1 hole between them for every 12 atoms.", "The crystal comes out as a metal with its U, which suits insulators: a U favours moments, and an order of charges or orbitals that would open a gap can be missed."]}, "run_times": {"this_property": ["r²SCAN single point with force-theorem magnetic anisotropy (12 atoms, 5×5×5 k-mesh, spin-polarised): 4.5 min on 4 vCPUs (Intel Xeon)."]}}